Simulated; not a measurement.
{"formula": "YPS4", "space_group": "I4_1/acd", "property": "point defect", "of": {"defect": "Mg on Y's site", "site": ["Y", "8a", 0, 0.25, 0.375]}, "method": {"name": "HSE06 supercell at one k-point, with the atoms held where r²SCAN left them after a search in PBEsol, and corrected for its size", "program": "VASP 6.6.1, with our DFT code for the band gap and the permittivities, and pydefect 0.10.1 for the correction", "known_error": "Only two deep acceptors' levels were checked, which were 0.06 and 0.13 eV deeper than measured; it binds localised holes less deeply than our study in r²SCAN, by up to 2 eV in the widest gaps."}, "notes": ["This Mg has no valence electron left to give once the defect's charge is −1, so at +1 the further holes are on the host's atoms. Only the nearest neighbours are listed, so longer bonds may be left out.", "The remaining notes are on the crystal's structure and ground state.", "The gap in r²SCAN is typically 20 to 30% too narrow, by our tests."], "caution": "Some of these results are doubtful; see the notes after them.", "structure": {"origin_choice": 2, "cell": {"a": 10.74, "c": 19.095}, "sites": [["Y", "8a", 0, 0.25, 0.375], ["Y", "8b", 0, 0.25, 0.125], ["P", "16e", 0.0377, 0, 0.25], ["S", "32g", 0.0661, 0.0043, 0.8391], ["S", "32g", 0.0882, 0.1133, 0.0034]], "relaxed_in": "r²SCAN", "starting_structure": "a measured one from the Crystallography Open Database"}, "values": {"host_band_gap_eV": 3.21, "stable_charges": null, "transition_levels": [{"charges": "+1/-1", "above_valence_band_eV": null, "below_conduction_band_eV": null}]}, "ground_state": {"method": "r²SCAN", "program": "our DFT code", "energy_above_hull_meV_per_atom": 0, "magnetic_order": "none"}, "notes_on_the_results": {"notes": ["Charges from +3 to −1 were calculated, in a supercell of 48 atoms whose images lie 10.7 Å apart. There, at one mean-value k-point, away from Γ, VASP relaxed 18 defect structures with PBEsol, and then, with r²SCAN, the best at each charge that the defect held. A relaxation stops, often at its first step in the second functional, once it is predicted to gain under 4 meV more in the first or 8 meV in the second, and that gain is counted. One that runs out of steps may have up to 50 meV left. The size correction (after Kumagai and Oba) uses a static permittivity of 10.3 to 11.8 by axis. Of two sites it is on the one that is lowest at a charge of −1, by 0.05 eV in PBEsol. Its other charges were started only there, and on another site its levels may differ.", "VASP then ran HSE06 on three of the defect's structures and on the perfect cell, with the atoms held. Those are the states that were stable in r²SCAN or might become so, and the hybrid hasn't tested any other charge. The valence-band top is the perfect cell's highest level, moved by r²SCAN's step from its k-point to the true top, and the gap of 3.2 eV is HSE06's by our DFT code.", "As the Fermi level rises through the gap, the defect's charge seems to go from +1 to −1. (+1/−1) isn't settled: at a charge of 0, the study in r²SCAN, with self-interaction taken out, traps its hole, and the hybrid binds it less than that study does, and by under 0.6 eV if at all, on a structure from that study. Whatever that state's energy, the charges +1 and −1 cross 0.71 eV above the valence-band top and 2.50 eV below the conduction-band bottom, so the acceptor level is at least that deep. The charge of +1 may not be stable at all, since the state at a charge of 0 may lie lower.", "Counting from the valence-band top, the study from r²SCAN's energies, in the same gap, has (+1/0) unsettled at 0.54 eV; (0/−1) at 0.78 eV. That study's energy at a charge of 0 isn't plain r²SCAN's, whose self-interaction tends to spread a carrier. The trapped hole's energy is taken from its orbital, as calculated in the same structure without that carrier.", "At a charge of −1, it has 6 S at 2.62 to 2.81 Å, where Y had 8 S at 2.82 to 3.01 Å (of which 2 S are now 3.63 to 3.78 Å away), and lies 0.5 Å off the site. At a charge of +1, it has 6 S at 2.49 to 3.02 Å, where Y had 8 S at 2.82 to 3.01 Å (of which 2 S are now 3.49 to 4.06 Å away), and lies 0.6 Å off the site, and 2 S atoms have moved 1.3 Å off their sites, and two S have formed a bond of 2.09 Å.", "With self-interaction taken out, the study in r²SCAN traps a hole 0.78 eV from the valence-band top, at a charge of 0. Methods can differ by half an eV or more on such a carrier, even on one structure.", "These further numbers aren't settled. A state at a charge of 0 isn't counted, since a carrier is bound less than in r²SCAN with its self-interaction taken out. If it is counted, then by HSE06's own states, at +1, 0 and −1, the metastable (0/−1) lies 0.49 eV above the valence-band top.", "HSE06 often makes so wide a gap too narrow, by a few tenths of an eV or, in the widest, by over 2 eV, so levels may lie further from one edge or both than is given, and one just inside the true gap may be missed.", "The remaining notes are on the crystal's structure and ground state.", "Only estimates put some other structures of this formula higher, so one may still be lower. They rest on stored DFT results in our DFT code's r²SCAN+rVV10, shifted by a fit to the scale of our DFT code's r²SCAN. Only the shift depends on structures that a learned potential relaxed."]}, "run_times": {"this_property": ["Our DFT code, r²SCAN single point (48 atoms, 16 k-points): 24 s on 4 vCPUs (Intel Xeon).", "Our DFT code, HSE06 single point with band energies (48 atoms, 2×2×2 k-mesh, bands at 2 k-points): 3.5 min on 32 vCPUs (Intel Xeon).", "Our DFT code, r²SCAN single point with band energies (48 atoms, 16 k-points, bands at 4 k-points): 15 s on 16 vCPUs (Intel Xeon).", "Our DFT code, r²SCAN DFPT Γ-point phonons, permittivity and Born charges with their ground state (48 atoms, 16 k-points, further k-points of its own for the field's response): 2.5 min on 16 vCPUs (AMD EPYC).", "pydefect, finite-size charge corrections, 34 runs: 2 to 4 s each on 4 vCPUs (AMD EPYC), summing to 1.8 min.", "Its runs, timed or not, include those on the perfect crystal, and the semilocal search for the defect's structures."]}}